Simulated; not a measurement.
{"formula": "Ca2Ni3PtSb4", "space_group": "P-4m2", "property": "band gap", "method": {"name": "HSE06, without phonons or spin–orbit coupling", "program": "dft", "known_error": "In our tests HSE06 closed several narrow gaps, of up to 0.3 eV, and an optical one of 0.75 eV. A zero can also be false where the real crystal has a lower symmetry."}, "structure": {"cell": {"a": 4.465, "c": 10.216}, "sites": [["Ca", "2g", 0, 0.5, 0.241], ["Ni", "1a", 0, 0, 0], ["Ni", "2g", 0, 0.5, 0.6209], ["Pt", "1b", 0.5, 0.5, 0], ["Sb", "1c", 0.5, 0.5, 0.5], ["Sb", "1d", 0, 0, 0.5], ["Sb", "2g", 0, 0.5, 0.8629]], "relaxed_in": "r²SCAN", "starting_structure": "a calculated one from the Alexandria database"}, "values": {"band_gap_eV": 0.0, "band_gap_with_spin_orbit_eV": null}, "ground_state": {"method": "r²SCAN", "program": "dft", "energy_above_hull_meV_per_atom": 58, "band_gap_eV": 0.0, "band_gap_with_spin_orbit_eV": 0.0, "magnetic_order": "none"}, "notes_on_the_results": {"notes": ["HSE06 with spin–orbit coupling wasn't run, since so plain a metal would have no gap with it either."]}, "run_times": {"this_property": ["HSE06 single point with band energies (10 atoms, 72 k-points, bands at 4 k-points): 36 s on 16 vCPUs (AMD EPYC)."]}}